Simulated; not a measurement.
{"formula": "Cs2RbInP2", "space_group": "Ibam", "property": "point defect", "of": {"defect": "interstitial H"}, "method": {"name": "r²SCAN+rVV10 supercell at one k-point, searched from several starting structures in PBEsol, corrected for its size, and set against HSE06's band edges", "program": "VASP 6.6.1, with our DFT code for the band edges and the permittivity, and pydefect 0.10.1 for the correction", "known_error": "Hydrogen's levels were 0.07 eV from measured ones on average in eight semiconductors; formation energies were 0.5 eV off for Schottky and Frenkel pairs, nearly all in halides, and a like calculation of neutral oxygen vacancies was 0.8 eV off."}, "notes": ["Charges from +1 to −1 were calculated, in a supercell of 48 atoms whose images lie 10.4 Å apart. There, at one mean-value k-point, away from Γ, VASP relaxed ten defect structures with PBEsol, and then, with r²SCAN+rVV10, the best at each charge that the defect held. A relaxation stops, often at its first step in the second functional, once it is predicted to gain under 4 meV more in the first or 8 meV in the second, and that gain is counted. One that runs out of steps may have up to 50 meV left. The size correction (after Kumagai and Oba) uses a static permittivity of 9.5 to 14.1 by axis.", "Only its likeliest places were calculated, so a lower one may have been missed. Only the nearest neighbours are listed, so longer bonds may be left out.", "The remaining notes are on the crystal's structure and ground state.", "The gap in r²SCAN+rVV10 is typically 20 to 30% too narrow, by our tests."], "caution": "Some of these results are doubtful; see the notes after them.", "values": {"host_band_gap_eV": 1.55, "stable_charges": [1, -1], "transition_levels": [{"charges": "+1/-1", "above_valence_band_eV": 1.13, "below_conduction_band_eV": 0.43}], "formation_energy_with_fermi_level_at_valence_band_top_eV": {"+1": -0.07, "-1": 2.19}, "formation_energy_with_fermi_level_in_mid_gap_eV": 0.71, "growth_for_these_energies": {"favours_the_defect": "most", "chemical_potentials_from_elements_at_0_K_eV": {"H": -0.71}, "in_equilibrium_with": ["H₂ gas at 1000 K and 1 bar"]}}, "structure": {"cell": {"a": 7.793, "b": 15.658, "c": 6.931}, "sites": [["Cs", "8j", 0.2345, 0.3218, 0], ["Rb", "4a", 0, 0, 0.25], ["In", "4b", 0.5, 0, 0.25], ["P", "8j", 0.1808, 0.5909, 0]], "relaxed_in": "r²SCAN+rVV10", "starting_structure": "a calculated one from the Alexandria database"}, "ground_state": {"method": "r²SCAN+rVV10", "program": "our DFT code", "energy_above_hull_meV_per_atom": 0, "magnetic_order": "none"}, "notes_on_the_results": {"notes": ["Aligned by the mean electrostatic potential, HSE06's valence-band top lies 0.30 eV below r²SCAN+rVV10's, and its conduction-band bottom 0.11 eV above r²SCAN+rVV10's, whose gap is 1.14 eV with the supercell's settings. Unless it is said below, a deep level stays put while those edges move, so its depth changes by that edge's shift.", "The level (+1/−1) takes more than one electron at once (negative U), and there the charge 0 lies 0.38 eV higher with its electron self-trapped (and its self-interaction taken out).", "At a charge of +1, it has 1 P at 1.44 Å. At a charge of −1, it has 1 Rb at 2.83 Å and 4 Cs at 2.85 Å.", "These further numbers aren't settled. The distortion that traps the electron costs 0.71 eV, so that its light would peak at 0.80 eV.", "With the Fermi level at the valence-band top, the formation energy is 1.44 eV at a charge of 0. By these runs that charge is never stable.", "H₂ is taken as no richer than at 1000 K and 1 bar, and all else is at 0 K. With the Fermi level less than 0.07 eV above the valence-band top its energy is below zero, so it would form until it had pushed the Fermi level back."]}, "run_times": {"this_property": ["Our DFT code, r²SCAN single point, 2 runs (12 atoms): 11 s (24 k-points) and 16 s (96 k-points) on 4 vCPUs (Intel Xeon).", "Our DFT code, r²SCAN single point with band energies, 3 runs (12 atoms): from 14 s (48 k-points, bands at 4 k-points) to 22 s (24 k-points, bands at 30 k-points) on 4 vCPUs (Intel Xeon), summing to 52 s.", "Our DFT code, HSE06 single point with band energies (12 atoms, 32 k-points, bands at 2 k-points): 1.7 min on 16 vCPUs (AMD EPYC).", "Our DFT code, r²SCAN DFPT Γ-point phonons, permittivity and Born charges with their ground state (12 atoms, 48 k-points, further k-points of its own for the field's response): 43 s on 16 vCPUs (AMD EPYC).", "pydefect, finite-size charge corrections, 18 runs: 2 to 4 s each on 4 vCPUs, summing to 57 s.", "Its runs, timed or not, include those on the perfect crystal, and any on an element, but not those behind its hull of competing phases."]}}